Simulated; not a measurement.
{"formula": "Ca4RhSn8", "space_group": "Pmm2", "property": "electric field gradients and quadrupole couplings", "method": {"name": "r²SCAN", "program": "dft", "known_error": "In our tests on 74 crystals, 83 quadrupole couplings of various elements lay typically 10% from the measured ones, and within 25% four times in five, though small ones can be far off."}, "notes": ["The gradients are for atoms at rest. Vzz is the tensor's principal value of largest size. A coupling is the size of eQVzz/h, for the isotope's tabulated quadrupole moment Q (Stone, IAEA, INDC(NDS)-0833, 2021). A site's number counts its element's sites in the structure's order.", "Spin–orbit coupling is left out, which can move the gradients at and beside Sn. In our tests it moved some heavy elements' by next to nothing, and Bi's in Bi₂Se₃ by over half."], "caution": "Some of these results are doubtful; see the notes after them.", "values": {"sites": {"Ca1": {"Vzz_1e21_V_per_m2": -0.26, "asymmetry": 0.9, "Vzz_axis": "along c (towards a neighbouring Rh)", "isotope": "43Ca", "quadrupole_coupling_size_MHz": 0.255, "highest_NQR_line_MHz": 0.05}, "Ca2": {"Vzz_1e21_V_per_m2": 0.07, "asymmetry": 0.88, "Vzz_axis": "along b", "isotope": "43Ca", "quadrupole_coupling_size_MHz": 0.073, "highest_NQR_line_MHz": 0.014}, "Ca3": {"Vzz_1e21_V_per_m2": 0.56, "asymmetry": 0.14, "Vzz_axis": "along c", "isotope": "43Ca", "quadrupole_coupling_size_MHz": 0.554, "highest_NQR_line_MHz": 0.118}, "Ca4": {"Vzz_1e21_V_per_m2": 0.6, "asymmetry": 0.4, "Vzz_axis": "along c", "isotope": "43Ca", "quadrupole_coupling_size_MHz": 0.59, "highest_NQR_line_MHz": 0.124}, "Rh": {"Vzz_1e21_V_per_m2": -3.44, "asymmetry": 0.26}, "Sn1": {"Vzz_1e21_V_per_m2": -6.48, "asymmetry": 0.07}, "Sn2": {"Vzz_1e21_V_per_m2": 8.88, "asymmetry": 0.55}, "Sn3": {"Vzz_1e21_V_per_m2": -20.8, "asymmetry": 0.64}, "Sn4": {"Vzz_1e21_V_per_m2": 22.5, "asymmetry": 0.37}, "Sn5": {"Vzz_1e21_V_per_m2": -14.5, "asymmetry": 0.16}, "Sn6": {"Vzz_1e21_V_per_m2": 24.7, "asymmetry": 0.61}, "Sn7": {"Vzz_1e21_V_per_m2": -14.0, "asymmetry": 0.85}, "Sn8": {"Vzz_1e21_V_per_m2": 4.15, "asymmetry": 0.44}}}, "structure": {"cell": {"a": 4.524, "b": 4.676, "c": 16.388}, "sites": [["Ca", "1a", 0, 0, 0], ["Ca", "1b", 0, 0.5, 0.4814], ["Ca", "1c", 0.5, 0, 0.1755], ["Ca", "1d", 0.5, 0.5, 0.6938], ["Rh", "1a", 0, 0, 0.7893], ["Sn", "1a", 0, 0, 0.333], ["Sn", "1a", 0, 0, 0.6319], ["Sn", "1b", 0, 0.5, 0.1537], ["Sn", "1b", 0, 0.5, 0.8621], ["Sn", "1c", 0.5, 0, 0.5188], ["Sn", "1c", 0.5, 0, 0.8611], ["Sn", "1d", 0.5, 0.5, 0.0166], ["Sn", "1d", 0.5, 0.5, 0.3167]], "relaxed_in": "r²SCAN", "starting_structure": "a calculated one from the Alexandria database"}, "ground_state": {"method": "r²SCAN", "program": "dft", "energy_above_hull_meV_per_atom": 104, "magnetic_order": "none"}, "notes_on_the_results": {"notes": ["At Ca1, a coarser mesh of k-points changes the gradient by 6%.", "At Ca2, a coarser mesh of k-points changes the gradient by 21%.", "At Rh, Sn1, Sn2, Sn3, Sn4, Sn5, Sn6, Sn7 and Sn8, a coarser mesh of k-points may change the gradient by up to a quarter, or by 0.04 × 10²¹ V/m² where it is small.", "Where the asymmetry is near 1, Vzz's sign and axis say little."]}, "run_times": {"this_property": ["r²SCAN single point with electric field gradients, 2 runs (13 atoms): 21 s (256 k-points) and 27 s (504 k-points) on 16 vCPUs (AMD EPYC)."]}}